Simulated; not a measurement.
{"formula": "LaYPd4", "space_group": "F-43m", "property": "electric field gradients and quadrupole couplings", "method": {"name": "r²SCAN", "program": "our DFT code", "known_error": "In our tests on 74 crystals, 83 quadrupole couplings of various elements lay typically 10% from the measured ones, and within 25% four times in five, though small ones can be far off."}, "notes": ["The gradients are for atoms at rest. Vzz is the tensor's principal value of largest size. A coupling is the size of eQVzz/h, for the isotope's tabulated quadrupole moment Q (Stone, IAEA, INDC(NDS)-0833, 2021).", "The gradient at Pd is what is left of large parts that cancel. In our repeats of gradients over 0.3 × 10²¹ V/m² that passed our other checks, our DFT code's and VASP's sizes differed by over a quarter at 3 of 36 sites of Pd and 12 of 55 of Pt."], "values": {"sites": {"La": {"Vzz_1e21_V_per_m2": 0.0}, "Y": {"Vzz_1e21_V_per_m2": 0.0}, "Pd": {"Vzz_1e21_V_per_m2": -11.4, "asymmetry": 0.0, "Vzz_axis": "along ⟨111⟩", "isotope": "105Pd", "quadrupole_coupling_size_MHz": 182, "highest_NQR_line_MHz": 54.6}}}, "structure": {"cell": {"a": 7.746}, "sites": [["La", "4a", 0, 0, 0], ["Y", "4c", 0.25, 0.25, 0.25], ["Pd", "16e", 0.6245, 0.6245, 0.6245]], "relaxed_in": "r²SCAN", "starting_structure": "a calculated one from the Alexandria database"}, "ground_state": {"method": "r²SCAN", "program": "our DFT code", "energy_above_hull_meV_per_atom": 96, "magnetic_order": "none"}, "notes_on_the_results": {"notes": ["Among the atoms of Pd, Vzz lies along 4 different directions.", "By Löwdin's projections, Pd's d orbitals hold 9.30 electrons, and dxy + dx²−y² − (dxz + dyz)/2 − dz² is +0.02, with z along the axis of Vzz. These counts move charge from anions to cations, so they compare only between sites with like neighbours, and to about 0.03 electron. A positive imbalance makes Vzz more positive, but uneven p orbitals, which aren't counted, often outweigh it.", "The remaining notes are on the crystal's structure and ground state.", "Another structure of this formula, one from Alexandria in space group Cmcm, lies 64 meV per atom below the crystal."]}, "run_times": {"this_property": ["Our DFT code, r²SCAN single point with electric field gradients, 2 runs (6 atoms): 11 s (12×12×12 k-mesh) and 22 s (15×15×15 k-mesh) on 4 vCPUs (AMD EPYC).", "Our DFT code, r²SCAN single point (6 atoms, 9×9×9 k-mesh): 9 s on 4 vCPUs (AMD EPYC).", "Together these used 2.8 vCPU-minutes."]}}